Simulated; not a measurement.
{"formula": "HfZrTiNi3PdAs4", "space_group": "Pm", "property": "orbital make-up of the electronic states", "method": {"name": "r²SCAN, with Löwdin's projections of the states", "program": "our DFT code", "known_error": "In our tests on 61 crystals, our DFT code and VASP agreed within 0.05 eV on a centre and 1 point on a share nine times in ten, but another choice of orbitals often changes a share by 10 to 60% of itself, and typically moves a centre by 0.1 eV, or by 0.3 for an early metal's d and 0.7 for a metal's p."}, "notes": ["Our DFT code projects the states on free atoms' orbitals, made orthogonal by Löwdin's method, and our own script averages over energy, so counts and shares are approximate.", "A shell's centre is the mean energy of the middle 80% of its filled states, over all its element's atoms, and its marks are the means around their 10% and 90% points. Its count includes its share of the bonds, so a formally empty shell has one too.", "Energies are from the Fermi level, and states are counted down to −12 eV, or −17 for Hf 5d, Zr 4d, Ti 3d, As 4s and As 4p. A shell may have gaps between its marks, so its centre is a mean and needn't be a level. Weight in a distant band can pull a mark far out, and the centre too.", "Densities of states are of both spins, and are converged to about 5%, except beside narrow peaks and in dips. Those at the Fermi level are averaged over about 0.1 eV, so beside a steep edge they take in its tail.", "The rest of the states lies in shells that aren't named, such as most elements' outer s, or in no orbital, as between the atoms. Most metals' empty p shells aren't projected on, so their neighbours' counts and shares take in part of that weight.", "These states are calculated without spin–orbit coupling, which would split Hf 5d."], "values": {"filled_shells": {"Hf 5d": {"electrons_per_atom": 3.1, "centre_eV": -3.3, "lower_mark_eV": null, "upper_mark_eV": -0.8}, "Zr 4d": {"electrons_per_atom": 3.2, "centre_eV": -3.08, "lower_mark_eV": -7.9, "upper_mark_eV": -0.7}, "Ti 3d": {"electrons_per_atom": 3.0, "centre_eV": -2.27, "lower_mark_eV": -6.2, "upper_mark_eV": -0.6}, "Ni 3d": {"electrons_per_atom": 8.9, "centre_eV": -2.29, "lower_mark_eV": -4.1, "upper_mark_eV": -1.0}, "Pd 4d": {"electrons_per_atom": 9.1, "centre_eV": -4.1, "lower_mark_eV": -5.8, "upper_mark_eV": -2.0}, "As 4s": {"electrons_per_atom": 1.6, "centre_eV": -12.24, "lower_mark_eV": -13.1, "upper_mark_eV": -8.0}, "As 4p": {"electrons_per_atom": 3.8, "centre_eV": -4.41, "lower_mark_eV": -6.6, "upper_mark_eV": -1.4}}, "states_at_the_fermi_level_per_eV_per_atom": 0.15, "mean_states_per_eV_per_atom_in_ranges_from_the_fermi_level": {"−1.5 to 0 eV": 0.63, "−0.3 to 0 eV": 0.17, "0 to 0.3 eV": 0.52, "0 to 1.5 eV": 0.6}, "shares_at_the_fermi_level_percent": {"Ni 3d": 29, "Ti 3d": 24, "As 4p": 16, "Zr 4d": 11, "Hf 5d": 11, "Pd 4d": 4, "As 4s": 1, "the rest": 4}, "states_at_the_fermi_level_per_eV_per_atom_of_its_element": {"Hf 5d": 0.18, "Zr 4d": 0.18, "Ti 3d": 0.38, "Ni 3d": 0.15, "Pd 4d": 0.062, "As 4s": 0.004, "As 4p": 0.065}}, "structure": {"cell": {"a": 6.364, "b": 3.797, "c": 7.242, "beta": 90.84}, "sites": [["Hf", "1a", 0, 0, 0], ["Zr", "1b", 0.0686, 0.5, 0.6178], ["Ti", "1b", 0.5617, 0.5, 0.483], ["Ni", "1a", 0.9046, 0, 0.3637], ["Ni", "1b", 0.1541, 0.5, 0.2509], ["Ni", "1b", 0.6832, 0.5, 0.8688], ["Pd", "1a", 0.3891, 0, 0.7483], ["As", "1a", 0.2931, 0, 0.3998], ["As", "1a", 0.7728, 0, 0.6748], ["As", "1b", 0.3028, 0.5, 0.9558], ["As", "1b", 0.7659, 0.5, 0.1902]], "relaxed_in": "r²SCAN", "starting_structure": "a calculated one from the Open Quantum Materials Database"}, "ground_state": {"method": "r²SCAN", "program": "our DFT code", "energy_above_hull_meV_per_atom": 28, "magnetic_order": "none"}, "notes_on_the_results": {"notes": ["Part of Hf 5d lies far down, among the s bands, which pull its lower mark down to −8.7 eV, so that isn't given as a value.", "Within 1.5 eV of the Fermi level the density of states, per eV and atom and averaged over about 0.1 eV, is highest (1.04) at −0.70 eV. Within 1.5 eV of the Fermi level it is lowest (0.13) at −0.05 eV."]}, "run_times": {"this_property": ["Our DFT code, r²SCAN single point with density of states (11 atoms, 270 k-points, 1,683-point k-mesh for the density of states): 1.9 min on 16 vCPUs (AMD EPYC)."]}}